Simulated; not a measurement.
{"formula": "Ba2TeS", "space_group": "R-3m", "property": "lattice thermal conductivity", "of": {"temperature_K": 600}, "method": {"name": "the phonons' Boltzmann equation with three-phonon, four-phonon and isotope scattering, and wave-like tunnelling between branches, on forces from r²SCAN+rVV10", "program": "The DFT code, phono3py 4.13 and FourPhonon 1.3, with our own scripts for the force constants", "known_error": "In our test of r²SCAN near 300 K on 7 crystals with such strongly damped phonons, it was typically a factor of 1.4 from the measured value, and mostly too low."}, "notes": ["Te and S are ordered here on sites with like surroundings, over which a real sample may mix them at random. The conductivity is the ordered model's. Scattering by disorder is left out, so the disordered alloy's may be several times lower, above all where it mixes unlike masses.", "The conductivity is a mean over directions, for the perfect lattice as it is at 0 K, whether or not that survives to this temperature.", "The force constants were fitted to the forces in 108 randomly displaced supercells, with Born charges found by perturbation theory with r²SCAN.", "The strongest bonds set the cubic forces' share, which says little of a loosely held atom.", "The carriers' medians are weighted by the heat that each mode carries, and that of the free path needn't be the product of the other two. These medians follow whichever modes still carry the heat, so more scattering can raise them.", "Branches are counted from the lowest at each wavevector.", "The phonons' mesh has 3,249 wavevectors, and a listed mode's share of the heat is that of all its equivalent wavevectors together. The modes nearest Γ also stand for the longer waves that the mesh misses, so their shares, and those of the lowest frequencies, depend on the mesh. The four-phonon rates are sampled at random, so the lifetime and share of a mode that is scattered mostly that way can be far off.", "Tunnelling between branches is in the conductivity, and is left out of the shares of the heat and of the medians.", "Wavevectors q are in the reciprocal axes of the conventional cell.", "The values leave out spin–orbit coupling.", "The remaining notes are on the crystal's structure and ground state.", "The gap in r²SCAN+rVV10 is typically 20 to 30% too narrow, by our tests.", "With spin–orbit coupling a gap in r²SCAN+rVV10 is usually too narrow, so it needn't be nearer the real one than the gap without."], "caution": "Some of these results are doubtful; see the notes after them.", "values": {"conductivity_W_per_m_K": 1.7, "conductivity_by_axis_W_per_m_K": {"a": 1.6, "b": 1.6, "c": 1.9}, "isotopically_pure_conductivity_W_per_m_K": 1.7, "conductivity_in_100_nm_grains_W_per_m_K": 1.3, "conductivity_by_axis_within_one_100_nm_grain_W_per_m_K": {"a": 1.3, "b": 1.3, "c": 1.5}, "frequency_below_which_heat_is_carried_in_100_nm_grains_cm-1": {"50%": 50, "90%": 88}, "percent_of_heat_by_the_lowest_three_branches_in_100_nm_grains": 76, "lattice_thermal_diffusivity_mm2_per_s": 1.5, "isochoric_heat_capacity_MJ_per_m3_K": 1.1, "heat_carriers": {"median_free_path_nm": 12, "median_speed_km_per_s": 1.7, "median_lifetime_ps": 6.7, "percent_of_heat_capacity_that_carries_half_the_heat": 3.3}, "frequency_below_which_heat_is_carried_cm-1": {"50%": 43, "90%": 85}, "percent_of_heat_by_frequency_cm-1": {"0 to 20": 18, "20 to 30": 14, "30 to 40": 13, "40 to 50": 13, "50 to 60": 14, "60 to 70": 8, "70 to 80": 6, "80 to 90": 5, "90 to 100": 2, "over 100": 5}, "percent_of_heat_by_branch": {"1": 34, "2": 24, "3": 22, "4": 5, "5": 8, "6": 2, "7 to 12": 5}, "modes_that_carry_the_most_heat": [{"branch": 3, "at": "q = (0, 0, 1/3)", "equivalent_wavevectors": 2, "frequency_cm-1": 16, "speed_km_per_s": 3.4, "lifetime_ps": 82, "percent_of_heat": 2.3}, {"branch": 1, "at": "q = (1/19, 1/19, 0)", "equivalent_wavevectors": 6, "frequency_cm-1": 13, "speed_km_per_s": 1.7, "lifetime_ps": 150, "percent_of_heat": 2.0}, {"branch": 3, "at": "q = (1/19, 0, 0)", "equivalent_wavevectors": 6, "frequency_cm-1": 16, "speed_km_per_s": 3.9, "lifetime_ps": 22, "percent_of_heat": 1.9}, {"branch": 2, "at": "q = (1/19, 0, 1/3)", "equivalent_wavevectors": 6, "frequency_cm-1": 12, "speed_km_per_s": 2.0, "lifetime_ps": 79, "percent_of_heat": 1.8}, {"branch": 1, "at": "q = (0, 1/19, 1/3)", "equivalent_wavevectors": 6, "frequency_cm-1": 11, "speed_km_per_s": 1.9, "lifetime_ps": 88, "percent_of_heat": 1.7}, {"branch": 1, "at": "q = (1/19, 1/19, 2/3)", "equivalent_wavevectors": 12, "frequency_cm-1": 21, "speed_km_per_s": 1.7, "lifetime_ps": 78, "percent_of_heat": 1.7}, {"branch": 1, "at": "q = (1/19, 0, 1/3)", "equivalent_wavevectors": 6, "frequency_cm-1": 12, "speed_km_per_s": 1.9, "lifetime_ps": 72, "percent_of_heat": 1.4}, {"branch": 3, "at": "q = (0, 1/19, 1/3)", "equivalent_wavevectors": 6, "frequency_cm-1": 24, "speed_km_per_s": 3.6, "lifetime_ps": 16, "percent_of_heat": 1.1}], "heat_capacity_weighted_anharmonic_linewidth_percent_of_frequency": 4.7, "cubic_forces_at_classical_thermal_displacements_percent_of_harmonic": 28, "four_phonon_percent_of_heat_carrying_phonons_scattering": 15, "tunnelling_percent_of_conductivity": 7}, "structure": {"cell": {"a": 4.724, "c": 23.318}, "sites": [["Ba", "6c", 0, 0, 0.2423], ["Te", "3a", 0, 0, 0], ["S", "3b", 0, 0, 0.5]], "relaxed_in": "r²SCAN+rVV10", "starting_structure": "a calculated one from the Alexandria database"}, "ground_state": {"method": "r²SCAN+rVV10", "program": "dft", "energy_above_hull_meV_per_atom": 31, "magnetic_order": "none"}, "notes_on_the_results": {"notes": ["The conductivity would be 21% higher without four-phonon scattering, and 2% lower in the relaxation-time approximation.", "Our own correction for the longest sound waves, which phono3py's mesh samples poorly, gives 6% of the conductivity.", "The grains' walls are taken to scatter every phonon. The conductivity in grains includes 0.11 W/(m K) of tunnelling, which was calculated again with the walls' scattering added to the modes' widths. The values by axis within one grain include tunnelling.", "Tunnelling isn't calculated again for the mean values without four-phonon scattering and with one isotope of each element, but is held at 0.11 W/(m K).", "By the fitted force constants, the lowest optical mode at Γ is 73 cm⁻¹, moving the atoms mostly perpendicular to c, with 100% of its kinetic energy on Ba; and the lowest mode of the waves that double the cell, at q = (0, 0, 3/2), is 46 cm⁻¹, moving the atoms mostly perpendicular to c, with 59% of its kinetic energy on Ba and 41% on Te. A mode can be low because its atoms are heavy, so these shares needn't show which atom is held most loosely.", "At 600 K its phonons are strongly damped. Heat then also shifts their frequencies, which is left out, and can change the value by a third or more.", "A separate calculation of its harmonic spectrum, by frozen waves, found no imaginary mode at its own wavevectors."]}, "run_times": {"this_property": ["Drawing of randomly displaced supercells: 1 s on 4 vCPUs (AMD EPYC).", "r²SCAN+rVV10 single point, 68 runs: from 12 s (16 atoms, 2×2×2 k-mesh) to 70 s (24 atoms, 2×2×2 k-mesh) on 4 vCPUs (Intel Xeon), summing to 32 min.", "r²SCAN+rVV10 single point, 44 runs: from 6 s (28 atoms, 2×2×2 k-mesh) to 60 s (32 atoms, 2×2×2 k-mesh) on 16 vCPUs (Intel Xeon), summing to 12 min.", "r²SCAN DFPT permittivity and Born charges with their ground state (4 atoms, 108 k-points, further k-points of its own for the field's response): 45 s on 4 vCPUs (Intel Xeon).", "phono3py and FourPhonon, phonon Boltzmann transport with three-phonon scattering and randomly sampled four-phonon processes, after a fit of force constants to given forces (4 atoms, 3,249 three-phonon q-points): 2.7 min on 16 vCPUs (AMD EPYC).", "Together these used 6.2 vCPU-hours."]}}